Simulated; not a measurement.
{"molecule": "W(NH3)", "what": "The cross section and rate for the ionisation of amminetungsten by electrons, with its polarisability, in the gas", "formula": "H3NW", "ligands": {"NH3": "ammine"}, "about": "Each species is calculated as one molecule in vacuum, in its lowest form found. Molecules are chosen to fill series, and some have never been made.", "series": ["The ions of M(NH3), in the gas", "The ions of WL (L neutral), in the gas", "The ions of W(CO)ₙ(NH3), in the gas"], "method": {"structure": "The lowest form found of the neutral, a quintet, from starts that the learned potential OrbMol-v2 proposed. It was relaxed in ωB97X-D3(BJ), in PySCF.", "cross_section": "The binary-encounter-Bethe (BEB) model of Kim and Rudd (Phys. Rev. A 50, 3954), a formula with no fitted constant, on the binding and kinetic energies of Hartree–Fock orbitals from PySCF 2.15.1. Those are in def2-TZVP. The level with the largest share (91%) of the orbital that ωB97X-D3(BJ)'s ion lacks is moved to ωB97M-V's vertical ionisation energy, as is any that lies above that, and the others keep Hartree–Fock's energies, which are often too deep. The rates depend strongly on those levels, so they're rougher than the peak. It's the total over all the ions that a collision gives, but leaves out excitation followed by autoionisation. Orbitals of like energies are listed together. Atoms beyond Ne have that basis uncontracted, and SBKJC core potentials, after Huo and Kim (Chem. Phys. Lett. 319, 576). Ionisation from those cores is left out.", "on_G₀W₀'s_levels": "The same sum, on ωB97X-D3(BJ)'s orbitals in that basis, with their binding energies from PySCF's G₀W₀ (density-fitted, by analytic continuation), and with no level moved. Each estimates a band of the photoelectron spectrum, without spin–orbit coupling, though beyond about 20 eV a real band often breaks up into satellites. Levels that DFT puts deeper than 40 eV only keep DFT's energies, and are marked so. A level's make-up is Löwdin's, in the free atoms' orbitals. Each spin has levels of its own, which only roughly stand for the ion's multiplets.", "dipole_and_polarisability": "ωB97M-V without its VV10 term, in PySCF, with all electrons in x2c-TZVPPall and diffuse functions. The polarisability is the electronic part alone, from the dipole in small static fields."}, "checks_against_measurements": ["On 1 measured peak cross section of a transition metal's compound, BEB on Hartree–Fock's levels is off by 0.30 Å² (2.0%), but that is too few to judge. BEB on G₀W₀'s levels is off by 9.7%.", "The rates, and the cross sections away from the peak, aren't checked.", "On 23 measured first photoelectron bands of transition metals' compounds (mostly closed shells), G₀W₀ is off by a mean of 0.25 eV (2.6%) and at most 0.7 eV, which passes the limit of 5% that was set beforehand. Their deeper levels aren't checked.", "On 16 measured polarisabilities (of hydrides, halides, three metallocenes and OsO4), ωB97M-V is off by a mean of 0.31 Å³ (3.6%), which passes the limit of 6% that was set beforehand, as do its trends. It had no case like this one, so this counts as unchecked."], "vertical_ionisation_energy_eV": {"ωB97M-V": 6.08, "PBE0-D3(BJ)": 5.74, "r²SCAN-D4": 5.65, "B2GP-PLYP-D3(BJ)": 5.99, "CCSD(T)": 6.05}, "Hartree–Fock_orbitals_[binding_eV,kinetic_eV,electrons]": [[4.5, 7.7, 1, "moved to the ionisation energy"], [7.3, 18.8, 1], [8.6, 42.9, 2], [8.9, 45.3, 2], [15.5, 42.4, 2], [19.6, 36.1, 4], [33.6, 49.8, 2], [47.4, 51.0, 2], [48.5, 50.3, 1], [54.2, 48.7, 3], [89.0, 37.1, 1], [93.2, 35.8, 1], [425.4, 601.8, 2]], "BEB_cross_section_Å²": {"8 eV": 1.03, "10 eV": 2.55, "12 eV": 4.0, "15 eV": 5.63, "20 eV": 7.47, "30 eV": 9.55, "50 eV": 10.5, "70 eV": 10.3, "100 eV": 9.59, "200 eV": 7.25, "500 eV": 4.14, "1000 eV": 2.49}, "its_peak": {"eV": 53, "Å²": 10.5}, "BEB_rate_coefficient_for_Maxwellian_electrons_m³_per_s": {"kT = 2 eV": {"value": 2.7e-15, "with_the_methods'_highest_and_lowest_ionisation_energies": [2.7e-15, 3.5e-15]}, "kT = 3 eV": {"value": 1.1e-14, "with_the_methods'_highest_and_lowest_ionisation_energies": [1.1e-14, 1.3e-14]}, "kT = 5 eV": {"value": 3.9e-14, "with_the_methods'_highest_and_lowest_ionisation_energies": [3.9e-14, 4.3e-14]}, "kT = 10 eV": {"value": 1.2e-13, "with_the_methods'_highest_and_lowest_ionisation_energies": [1.2e-13, 1.3e-13]}}, "on_G₀W₀'s_levels": {"G₀W₀_levels_[binding_eV,kinetic_eV,electrons,make-up]": [[5.3, 11.9, 1, "86% W 6s"], [6.7, 42.0, 2, "100% W 5d"], [7.2, 17.8, 1, "77% W 6s, 21% W 5d"], [7.2, 43.7, 2, "98% W 5d"], [14.2, 42.8, 2, "82% N 2p"], [18.5, 37.0, 4, "66% N 2p, 30% H 1s"], [29.6, 50.6, 2, "61% N 2s, 34% H 1s"], [44.6, 50.7, 2, "100% W 5p", "DFT's"], [45.5, 50.3, 1, "99% W 5p", "DFT's"], [47.7, 49.5, 3, "100% W 5p", "DFT's"], [81.1, 37.4, 1, "100% W 5s", "DFT's"], [83.1, 36.9, 1, "100% W 5s", "DFT's"], [394.1, 601.4, 2, "100% N 1s", "DFT's"]], "BEB_cross_section_Å²": {"8 eV": 2.1, "10 eV": 4.29, "12 eV": 6.02, "15 eV": 7.91, "20 eV": 10.1, "30 eV": 12.3, "50 eV": 13.2, "70 eV": 12.8, "100 eV": 11.7, "200 eV": 8.71, "500 eV": 4.91, "1000 eV": 2.93}, "its_peak": {"eV": 50, "Å²": 13.2}, "BEB_rate_coefficient_for_Maxwellian_electrons_m³_per_s": {"kT = 2 eV": 4.9e-15, "kT = 3 eV": 1.8e-14, "kT = 5 eV": 5.7e-14, "kT = 10 eV": 1.6e-13}, "agreement": "Its first level, at 5.32 eV, is 9% below ωB97M-V's vertical ionisation energy without its spin–orbit shift. Its peak is 25% above that on Hartree–Fock's levels, and its rate at kT = 3 eV is 60% above theirs."}, "in_ωB97M-V": {"dipole_moment_D": 4.72, "mean_polarisability_Å³": 15.9}, "atoms_in_ωB97X-D3(BJ)_Å": "W 0.000 0.000 0.000; N 0.502 -0.690 2.024; H 1.508 -0.647 2.180; H 0.045 -0.109 2.726; H 0.199 -1.653 2.161", "run_times": ["ωB97X-D3(BJ) relaxations of a neutral species, with its vibrations, and its single points in four functionals and with spin–orbit coupling, and its ions at that structure, its Hartree–Fock orbitals and its dipole in small fields, in PySCF (5 atoms): 629 s on 4 vCPUs (AMD EPYC).", "ωB97X-D3(BJ) single points of a neutral and its cation, with the neutral's Hartree–Fock orbitals and G0W0 levels, in PySCF (5 atoms): 18 s on 4 vCPUs (Intel Xeon)."]}